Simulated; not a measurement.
{"series": "A molecule breaks one of a surface atom's bonds (the etchant: HF; the proton's relay: H₂O; the surface: α-cristobalite SiO₂(101) with 4.9 single silanols per nm²; the site: 1; the atom's end groups at first: F; the reacting element: Hf; the kind of bond: one to the solid; the earlier steps' gas: HF)", "what_changes": "the number of earlier steps on that atom", "about": "These values are gathered from the members' own records, and the series may have further members that aren't given here. A pair of members is compared in the methods that have both. The methods disagree on it if two put it in opposite orders, each by more than any stated margin, and it's otherwise too close to tell if one is within that margin. Signs are counted likewise. A percentage is null where the mean size is within the margin. Agreement between methods doesn't show that they're right.", "quantities": [{"quantity": "the largest rise on the whole way from the reactants to the products, any desorption included, in eV", "methods_and_checks": [{"for": ["0, (*O)₃HfF, bond to *O (a back bond)"], "about": "Plane-wave PAW DFT on slabs in VASP 6.6.1, with no zero-point terms. A learned potential proposed the structures, r²SCAN+rVV10 converged them, and any other method is a single point on those. Where 17 saddles from the same search were set against experiments, mostly for small molecules on silicon and metals, r²SCAN+rVV10's energy from the gas was off by 0.38 eV on average (70% of their mean size), and too low in 16. Against seven measured activation energies of eliminations from silanes, halodisilanes and germanes in the gas, r²SCAN+rVV10 with zero-point terms was off by 0.18 eV on average (8%), and missed our mark on the changes between like reactions (0.28 eV off, or about 100% of their mean size). On those molecules ωB97M-V (7%) and CCSD(T) (5%) met our marks. The highest step of one atom's removal didn't predict the measured activation energies of eight whole etches of Si and SiO₂, and missed our mark. Three of those, all by halogens or their atoms, had a stage for which no path to a stable product was found, and the other five were off by 0.8 eV on average (about 80%). These checks, and any counts of repeated searches, are from calculations in our DFT code, another code. The quickest 26 of 28 steps that were searched afresh in both codes had the same sort of outcome, though in one a search found only a part of the path. Their r²SCAN+rVV10 barriers and other energies differed by a mean 0.018 eV (under 2%), and by at most 0.05 eV but for two reaction energies (0.13 and 0.28 eV), whose searches probably found different products. The other 2 weren't compared. RPBE has no dispersion term, so can put a state that dispersion binds, as it does a large adsorbed molecule, far too high. The methods' agreement is therefore also counted without it. A value “on a cluster” is a hybrid's on the slab, corrected to the named method on a cluster that is cut from it, and so isn't independent of that hybrid's."}, {"for": ["1, (*O)₂HfF₂, bond to *O (a back bond)", "2, (*O)HfF₃, bond to *O (a back bond)"], "about": "Plane-wave PAW DFT on slabs in VASP 6.6.1, with no zero-point terms. A learned potential proposed the structures, r²SCAN+rVV10 converged them, and any other method is a single point on those. Where 17 saddles from the same search were set against experiments, mostly for small molecules on silicon and metals, r²SCAN+rVV10's energy from the gas was off by 0.38 eV on average (70% of their mean size), and too low in 16. Against seven measured activation energies of eliminations from silanes, halodisilanes and germanes in the gas, r²SCAN+rVV10 with zero-point terms was off by 0.18 eV on average (8%), and missed our mark on the changes between like reactions (0.28 eV off, or about 100% of their mean size). On those molecules ωB97M-V (7%) and CCSD(T) (5%) met our marks. The highest step of one atom's removal didn't predict the measured activation energies of eight whole etches of Si and SiO₂, and missed our mark. Three of those, all by halogens or their atoms, had a stage for which no path to a stable product was found, and the other five were off by 0.8 eV on average (about 80%). These checks, and any counts of repeated searches, are from calculations in our DFT code, another code. The quickest 26 of 28 steps that were searched afresh in both codes had the same sort of outcome, though in one a search found only a part of the path. Their r²SCAN+rVV10 barriers and other energies differed by a mean 0.018 eV (under 2%), and by at most 0.05 eV but for two reaction energies (0.13 and 0.28 eV), whose searches probably found different products. The other 2 weren't compared. RPBE has no dispersion term, so can put a state that dispersion binds, as it does a large adsorbed molecule, far too high. The methods' agreement is therefore also counted without it."}], "members": [{"member": "0, (*O)₃HfF, bond to *O (a back bond)", "note": "No saddle was found. The bond may stay as a dative one, so this is an addition across it. It includes the relay's own desorption. In r²SCAN+rVV10 its surface after the step lies 0.34 eV above the lowest product found, so a better way to the gas may need up to that much less.", "r²SCAN+rVV10": 0.88, "HSE06-D3(BJ)": 0.82, "rev-vdW-DF2": 0.82, "RPBE": 0.5, "ωB97M-V on a cluster": 0.8}, {"member": "1, (*O)₂HfF₂, bond to *O (a back bond)", "note": "Its own record lists a doubt. Its path passes a lower adduct in which the bond stays as a dative one (intermediate 2, 0.49 eV below the product in r²SCAN+rVV10 with the relay still bound, and perhaps far less without it), and like steps that are written as additions stop at that adduct. It includes the relay's own desorption.", "r²SCAN+rVV10": 1.1, "HSE06-D3(BJ)": 1.07, "rev-vdW-DF2": 1.04, "RPBE": 0.7}, {"member": "2, (*O)HfF₃, bond to *O (a back bond)", "note": "Only a later part of the step has a saddle."}], "agreement": {"margin": 0.03, "all methods but RPBE and ωB97M-V on a cluster": {"on_each_member's_sign": {"agree": 2, "disagree": 0}, "on_each_pair's_order": {"agree": 1, "disagree": 0}}, "all methods": {"on_each_member's_sign": {"agree": 2, "disagree": 0}, "on_each_pair's_order": {"agree": 1, "disagree": 0}}, "HSE06-D3(BJ) against r²SCAN+rVV10": {"on_each_member's_sign": {"agree": 2, "disagree": 0}, "on_each_pair's_order": {"agree": 1, "disagree": 0}, "mean_difference": -0.045, "mean_absolute_difference_as_percent_of_the_mean_size": 4.5, "mean_absolute_difference_in_changes_between_members_as_percent_of_their_mean_size": 13.6}, "rev-vdW-DF2 against r²SCAN+rVV10": {"on_each_member's_sign": {"agree": 2, "disagree": 0}, "on_each_pair's_order": {"agree": 1, "disagree": 0}, "mean_difference": -0.06, "mean_absolute_difference_as_percent_of_the_mean_size": 6.1, "mean_absolute_difference_in_changes_between_members_as_percent_of_their_mean_size": 0.0}, "RPBE against r²SCAN+rVV10": {"on_each_member's_sign": {"agree": 2, "disagree": 0}, "on_each_pair's_order": {"agree": 1, "disagree": 0}, "mean_difference": -0.39, "mean_absolute_difference_as_percent_of_the_mean_size": 39.4, "mean_absolute_difference_in_changes_between_members_as_percent_of_their_mean_size": 9.1}}}, {"quantity": "the reaction energy, in eV", "methods_and_checks": [{"for": ["0, (*O)₃HfF, bond to *O (a back bond)"], "about": "Plane-wave PAW DFT on slabs in VASP 6.6.1, with no zero-point terms. A learned potential proposed the structures, r²SCAN+rVV10 converged them, and any other method is a single point on those. Where 17 saddles from the same search were set against experiments, mostly for small molecules on silicon and metals, r²SCAN+rVV10's energy from the gas was off by 0.38 eV on average (70% of their mean size), and too low in 16. Against seven measured activation energies of eliminations from silanes, halodisilanes and germanes in the gas, r²SCAN+rVV10 with zero-point terms was off by 0.18 eV on average (8%), and missed our mark on the changes between like reactions (0.28 eV off, or about 100% of their mean size). On those molecules ωB97M-V (7%) and CCSD(T) (5%) met our marks. The highest step of one atom's removal didn't predict the measured activation energies of eight whole etches of Si and SiO₂, and missed our mark. Three of those, all by halogens or their atoms, had a stage for which no path to a stable product was found, and the other five were off by 0.8 eV on average (about 80%). These checks, and any counts of repeated searches, are from calculations in our DFT code, another code. The quickest 26 of 28 steps that were searched afresh in both codes had the same sort of outcome, though in one a search found only a part of the path. Their r²SCAN+rVV10 barriers and other energies differed by a mean 0.018 eV (under 2%), and by at most 0.05 eV but for two reaction energies (0.13 and 0.28 eV), whose searches probably found different products. The other 2 weren't compared. RPBE has no dispersion term, so can put a state that dispersion binds, as it does a large adsorbed molecule, far too high. The methods' agreement is therefore also counted without it. A value “on a cluster” is a hybrid's on the slab, corrected to the named method on a cluster that is cut from it, and so isn't independent of that hybrid's."}, {"for": ["1, (*O)₂HfF₂, bond to *O (a back bond)", "2, (*O)HfF₃, bond to *O (a back bond)"], "about": "Plane-wave PAW DFT on slabs in VASP 6.6.1, with no zero-point terms. A learned potential proposed the structures, r²SCAN+rVV10 converged them, and any other method is a single point on those. Where 17 saddles from the same search were set against experiments, mostly for small molecules on silicon and metals, r²SCAN+rVV10's energy from the gas was off by 0.38 eV on average (70% of their mean size), and too low in 16. Against seven measured activation energies of eliminations from silanes, halodisilanes and germanes in the gas, r²SCAN+rVV10 with zero-point terms was off by 0.18 eV on average (8%), and missed our mark on the changes between like reactions (0.28 eV off, or about 100% of their mean size). On those molecules ωB97M-V (7%) and CCSD(T) (5%) met our marks. The highest step of one atom's removal didn't predict the measured activation energies of eight whole etches of Si and SiO₂, and missed our mark. Three of those, all by halogens or their atoms, had a stage for which no path to a stable product was found, and the other five were off by 0.8 eV on average (about 80%). These checks, and any counts of repeated searches, are from calculations in our DFT code, another code. The quickest 26 of 28 steps that were searched afresh in both codes had the same sort of outcome, though in one a search found only a part of the path. Their r²SCAN+rVV10 barriers and other energies differed by a mean 0.018 eV (under 2%), and by at most 0.05 eV but for two reaction energies (0.13 and 0.28 eV), whose searches probably found different products. The other 2 weren't compared. RPBE has no dispersion term, so can put a state that dispersion binds, as it does a large adsorbed molecule, far too high. The methods' agreement is therefore also counted without it."}], "members": [{"member": "0, (*O)₃HfF, bond to *O (a back bond)", "note": "The bond may stay as a dative one, so this is an addition across it. It's to the lowest product found, which is at another bond or site than the path. The path's own is -1.07 eV in r²SCAN+rVV10.", "r²SCAN+rVV10": -1.4, "HSE06-D3(BJ)": -1.23, "rev-vdW-DF2": -1.25, "RPBE": -0.91}, {"member": "1, (*O)₂HfF₂, bond to *O (a back bond)", "note": "Its own record lists a doubt. Its path passes a lower adduct in which the bond stays as a dative one (intermediate 2, 0.49 eV below the product in r²SCAN+rVV10 with the relay still bound, and perhaps far less without it), and like steps that are written as additions stop at that adduct. It's to the lowest product found. The path's own is -0.65 eV in r²SCAN+rVV10. The lowest product also has Hf81–O98 and Hf81–O105 formed, and O57–Hf81 parted, which its energy includes.", "r²SCAN+rVV10": -0.71, "HSE06-D3(BJ)": -0.54, "rev-vdW-DF2": -0.61, "RPBE": -0.47}, {"member": "2, (*O)HfF₃, bond to *O (a back bond)", "note": "Its own record lists a doubt. It's to the lowest product found. The path's own is +0.94 eV in r²SCAN+rVV10.", "r²SCAN+rVV10": 0.84, "HSE06-D3(BJ)": 0.85, "rev-vdW-DF2": 0.57, "RPBE": -0.24}], "agreement": {"margin": 0.03, "all methods but RPBE": {"on_each_member's_sign": {"agree": 3, "disagree": 0}, "on_each_pair's_order": {"agree": 3, "disagree": 0}}, "all methods": {"on_each_member's_sign": {"agree": 2, "disagree": 1}, "on_each_pair's_order": {"agree": 3, "disagree": 0}}, "HSE06-D3(BJ) against r²SCAN+rVV10": {"on_each_member's_sign": {"agree": 3, "disagree": 0}, "on_each_pair's_order": {"agree": 3, "disagree": 0}, "mean_difference": 0.117, "mean_absolute_difference_as_percent_of_the_mean_size": 11.9, "mean_absolute_difference_in_changes_between_members_as_percent_of_their_mean_size": 7.1}, "rev-vdW-DF2 against r²SCAN+rVV10": {"on_each_member's_sign": {"agree": 3, "disagree": 0}, "on_each_pair's_order": {"agree": 3, "disagree": 0}, "mean_difference": -0.00667, "mean_absolute_difference_as_percent_of_the_mean_size": 17.6, "mean_absolute_difference_in_changes_between_members_as_percent_of_their_mean_size": 18.8}, "RPBE against r²SCAN+rVV10": {"on_each_member's_sign": {"agree": 2, "disagree": 1}, "on_each_pair's_order": {"agree": 3, "disagree": 0}, "mean_difference": -0.117, "mean_absolute_difference_as_percent_of_the_mean_size": 61.4, "mean_absolute_difference_in_changes_between_members_as_percent_of_their_mean_size": 70.1}}}, {"quantity": "the adsorption energy, in eV", "methods_and_checks": ["Plane-wave PAW DFT on slabs in VASP 6.6.1, with no zero-point terms. A learned potential proposed the structures, r²SCAN+rVV10 converged them, and any other method is a single point on those. Where 17 saddles from the same search were set against experiments, mostly for small molecules on silicon and metals, r²SCAN+rVV10's energy from the gas was off by 0.38 eV on average (70% of their mean size), and too low in 16. Against seven measured activation energies of eliminations from silanes, halodisilanes and germanes in the gas, r²SCAN+rVV10 with zero-point terms was off by 0.18 eV on average (8%), and missed our mark on the changes between like reactions (0.28 eV off, or about 100% of their mean size). On those molecules ωB97M-V (7%) and CCSD(T) (5%) met our marks. The highest step of one atom's removal didn't predict the measured activation energies of eight whole etches of Si and SiO₂, and missed our mark. Three of those, all by halogens or their atoms, had a stage for which no path to a stable product was found, and the other five were off by 0.8 eV on average (about 80%). These checks, and any counts of repeated searches, are from calculations in our DFT code, another code. The quickest 26 of 28 steps that were searched afresh in both codes had the same sort of outcome, though in one a search found only a part of the path. Their r²SCAN+rVV10 barriers and other energies differed by a mean 0.018 eV (under 2%), and by at most 0.05 eV but for two reaction energies (0.13 and 0.28 eV), whose searches probably found different products. The other 2 weren't compared. RPBE has no dispersion term, so can put a state that dispersion binds, as it does a large adsorbed molecule, far too high. The methods' agreement is therefore also counted without it."], "members": [{"member": "1, (*O)₂HfF₂, bond to *O (a back bond)", "note": "Its own record lists a doubt. Its path passes a lower adduct in which the bond stays as a dative one (intermediate 2, 0.49 eV below the product in r²SCAN+rVV10 with the relay still bound, and perhaps far less without it), and like steps that are written as additions stop at that adduct.", "r²SCAN+rVV10": -1.71, "HSE06-D3(BJ)": -1.43, "rev-vdW-DF2": -1.48, "RPBE": -0.67}, {"member": "2, (*O)HfF₃, bond to *O (a back bond)", "note": "Its own record lists a doubt. Its path starts with one bond already parted, for which no saddle was located.", "r²SCAN+rVV10": -1.48, "HSE06-D3(BJ)": -1.3, "rev-vdW-DF2": -1.36, "RPBE": -0.69}], "agreement": {"margin": 0.03, "all methods but RPBE": {"on_each_member's_sign": {"agree": 2, "disagree": 0}, "on_each_pair's_order": {"agree": 1, "disagree": 0}}, "all methods": {"on_each_member's_sign": {"agree": 2, "disagree": 0}, "on_each_pair's_order": {"agree": 0, "disagree": 0, "too_close_to_tell": 1}}, "HSE06-D3(BJ) against r²SCAN+rVV10": {"on_each_member's_sign": {"agree": 2, "disagree": 0}, "on_each_pair's_order": {"agree": 1, "disagree": 0}, "mean_difference": 0.23, "mean_absolute_difference_as_percent_of_the_mean_size": 14.4, "mean_absolute_difference_in_changes_between_members_as_percent_of_their_mean_size": 43.5}, "rev-vdW-DF2 against r²SCAN+rVV10": {"on_each_member's_sign": {"agree": 2, "disagree": 0}, "on_each_pair's_order": {"agree": 1, "disagree": 0}, "mean_difference": 0.175, "mean_absolute_difference_as_percent_of_the_mean_size": 11.0, "mean_absolute_difference_in_changes_between_members_as_percent_of_their_mean_size": 47.8}, "RPBE against r²SCAN+rVV10": {"on_each_member's_sign": {"agree": 2, "disagree": 0}, "on_each_pair's_order": {"agree": 0, "disagree": 0, "too_close_to_tell": 1}, "mean_difference": 0.915, "mean_absolute_difference_as_percent_of_the_mean_size": 57.4, "mean_absolute_difference_in_changes_between_members_as_percent_of_their_mean_size": 108.7}}}]}